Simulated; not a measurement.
{"formula": "NaCdZr2F11", "space_group": "C2/m", "property": "Bader charges", "method": {"name": "r²SCAN, with Bader's analysis of the density", "program": "our DFT code", "known_error": "In our tests on over 100 crystals, our DFT code's and VASP's mean charges of an element differed by 0.01 e in the median, and by about 0.3 e at most, in perchlorates, where our DFT code's match a calculation with all the electrons."}, "notes": ["A Bader charge is not an oxidation state: in a salt it's usually smaller, and in an alloy it also counts how the atoms share the space.", "Our own script averages the atoms' charges, and gives any maximum of the density on a bond between two like atoms of a non-metal or metalloid to those atoms.", "The remaining notes are on the crystal's structure and ground state.", "The gap of a halide in r²SCAN is typically 25 to 35% too narrow, by our tests."], "caution": "The crystal's structure or ground state is in some doubt; see the notes after the results.", "values": {"mean_charges_e": {"Na": 0.92, "Cd": 1.57, "Zr": 2.9, "F": -0.75}, "mean_basin_volumes_Å3": {"Na": 8.8, "Cd": 14.3, "Zr": 9.5, "F": 16.3}}, "structure": {"cell": {"a": 9.37, "b": 6.94, "c": 7.893, "beta": 116.1}, "sites": [["Na", "2a", 0, 0, 0], ["Cd", "2c", 0, 0, 0.5], ["Zr", "4i", 0.5035, 0, 0.7715], ["F", "2d", 0, 0.5, 0.5], ["F", "4g", 0, 0.3335, 0], ["F", "4i", 0.264, 0, 0.6506], ["F", "4i", 0.2634, 0, 0.1062], ["F", "8j", 0.0051, 0.2137, 0.2957]], "relaxed_in": "r²SCAN", "starting_structure": "a calculated one from the Open Quantum Materials Database"}, "ground_state": {"method": "r²SCAN", "program": "our DFT code", "energy_above_hull_meV_per_atom": 12, "magnetic_order": "none"}, "notes_on_the_results": {"notes": ["The basins leave out 4% of the cell, where the density is under 0.001 electrons per bohr³.", "The remaining notes are on the crystal's structure and ground state.", "The crystal's relaxation moved far from the starting structure."]}, "run_times": {"this_property": ["Our DFT code, r²SCAN single point with Bader charges (15 atoms, 189 k-points): 10 s on 16 vCPUs (Intel Xeon)."]}}